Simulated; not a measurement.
{"series": "RuF5* → RuF4* + F* on Ru(0001)", "what_changes": "the layer that covers the face", "about": "These values are gathered from the members' own records, and the series may have further members that aren't given here. A pair of members is compared in the methods that have both. The methods disagree on it if two put it in opposite orders, each by more than any stated margin, and it's otherwise too close to tell if one is within that margin. Signs are counted likewise. A percentage is null where the mean size is within the margin. Agreement between methods doesn't show that they're right.", "quantities": [{"quantity": "the top above the free molecule, in eV", "methods_and_checks": ["Plane-wave PAW DFT. rev-vdW-DF2 made the structures and vibrations, from starts that learned potentials proposed, and r²SCAN+rVV10, optB88-vdW and RPBE are single points on those structures. optB88-vdW is close kin to rev-vdW-DF2, so their agreement shows little. RPBE has no dispersion, so it binds large fragments too weakly, to the slab and to each other. A star marks what is adsorbed. Energies are electronic, with no zero-point energy unless they say so. PET-MAD ran with D3 dispersion. A covered cell keeps its whole layer, and no barrier to getting through that is counted. Against 15 barriers of small molecules on Ru, Rh, Ir and NiAl, derived from measurements (three are those of functionals that match molecular beams, one of them RPBE), the mean absolute error was 0.41 eV (46% of the mean size) in rev-vdW-DF2, 0.50 (55%) in r²SCAN+rVV10, 0.35 (39%) in optB88-vdW and 0.16 (18%) in RPBE. On average rev-vdW-DF2 put the 7 from the gas 0.56 eV (77%) too low, the 5 splittings on the surface 0.29 eV (31%) too low and the 3 recombinations 0.28 eV (22%) too high. In rev-vdW-DF2, 29 differences between them of over 0.2 eV (0.87 on average) were 58% off, and 86% had the right sign. So rev-vdW-DF2 missed our pass mark (0.2 eV and 25%, with differences under 50% off and 85% right in sign). RPBE met it. Trends between faces are barely tested. No measured case had a halogen, a precursor or a large ligand, or was on Mo or a silicide. That check is of clean faces. Among spectators only two values were checked, water's binding among O on Ru and CO's barrier to burning among O on Rh (with 0.44 of a layer, against the measured 0.5), and the mean absolute error was 0.18 eV (20% of the mean size) in rev-vdW-DF2, 0.33 (37%) in r²SCAN+rVV10, 0.18 (21%) in optB88-vdW and 0.27 (30%) in RPBE. These are too few for a pass."], "members": [{"member": "none", "rev-vdW-DF2": -4.14, "r²SCAN+rVV10": -4.52, "optB88-vdW": -4.23, "RPBE": -2.56}, {"member": "C2H5*, 5 in the cell, or 4.9 a nm²", "note": "Its own record lists doubts. ", "rev-vdW-DF2": -4.15, "r²SCAN+rVV10": -4.46, "optB88-vdW": -4.39, "RPBE": -1.92}, {"member": "CH3*, 6 in the cell, or 5.9 a nm²", "rev-vdW-DF2": -3.62, "r²SCAN+rVV10": -3.84, "optB88-vdW": -4.01, "RPBE": -1.68}, {"member": "CO*, 8 in the cell, or 7.9 a nm²", "rev-vdW-DF2": -3.38, "r²SCAN+rVV10": -3.87, "optB88-vdW": -3.39, "RPBE": -0.56}, {"member": "NH*, 8 in the cell, or 7.9 a nm²", "note": "Its own record lists doubts. ", "rev-vdW-DF2": -3.58, "r²SCAN+rVV10": -4.16, "optB88-vdW": -3.74, "RPBE": -1.53}, {"member": "O*, 10 in the cell, or 9.8 a nm²", "rev-vdW-DF2": -1.25, "r²SCAN+rVV10": -1.69, "optB88-vdW": -1.3, "RPBE": 0.85}, {"member": "F*, 12 in the cell, or 11.8 a nm²", "note": "Its own record lists doubts.", "rev-vdW-DF2": 0.67, "r²SCAN+rVV10": -0.06, "optB88-vdW": 0.51, "RPBE": 2.94}, {"member": "H*, 12 in the cell, or 11.8 a nm²", "rev-vdW-DF2": -2.71, "r²SCAN+rVV10": -3.09, "optB88-vdW": -2.83, "RPBE": -0.98}, {"member": "Si*, 12 in the cell, or 11.8 a nm²", "note": "The Ru–F distance is already 2.56 Å in the minimum before this saddle, which is past what counts as a bond. Its own record lists doubts. ", "rev-vdW-DF2": -4.58, "r²SCAN+rVV10": -5.47, "optB88-vdW": -4.71, "RPBE": -3.68}, {"member": "Al*, 14 in the cell, or 13.8 a nm²", "note": "Its own record lists doubts.", "rev-vdW-DF2": -6.75, "r²SCAN+rVV10": -7.2, "optB88-vdW": -6.97, "RPBE": -5.3}, {"member": "Zn*, 16 in the cell, or 15.7 a nm²", "note": "Its own record lists doubts.", "rev-vdW-DF2": -2.68, "r²SCAN+rVV10": -3.17, "optB88-vdW": -2.89, "RPBE": -1.01}, {"member": "B*, 24 in the cell, or 23.6 a nm²", "note": "On the lowest proposed path DFT found no saddle, and its start relaxed straight to the products. Its own record lists doubts. ", "r²SCAN+rVV10": -6.24, "optB88-vdW": -5.86, "RPBE": -4.46}]}]}